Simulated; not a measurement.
{"what": "The least recoil energy that knocks N off a surface, as in sputtering and in the ion step of plasma atomic layer etching", "surface": "bare Mo(100), then modified (added N: 6 in the cell, or 7.6 per nm²)", "kick": "It's given to the N atom, along the outward normal.", "series": "Other records change the material, its ending, the modifier, its coverage, the kicked atoms or the angle.", "method": "Born–Oppenheimer molecular dynamics in plane-wave PAW DFT, with r²SCAN in VASP, a cutoff of 400 eV and no dipole correction. It has a shifted 2×2 mesh, Gaussian smearing of 0.2 eV, whose free energy it follows, and the PAW files Mo and N.", "search": "The kicked atoms are given one common velocity, and the rest start still, at 0 K. Velocity Verlet moves them on VASP's forces, with no thermostat and a time step that keeps each move under about 0.1 Å. As bonds stretch, the electrons are solved again from spin-polarised starts, and a lower state is taken. A trial near the threshold then goes back to about where that state became the lower. The energy that it still gains is added to the outward motion of the kicked atoms and their ligands. A trial ends once the leading atom has turned back, or has come clear, with whatever it carries, by 2.5 Å more than the covalent radii's sum and at least 4 Å, or by 0.8 Å less once it's over the whole slab and pulled by under 0.2 eV/Å. One that does neither in 1.6 ps or 700 steps, or that nears the slab's next image, counts as not leaving. One that is clear counts as leaving if it has energy to spare. That is its kinetic energy along the normal, less the binding that remains and the numerical drift of the total energy, of which a hot molecule, or one with atoms that weren't kicked, is charged only its rise's share. The binding comes from the slab and the fragment calculated apart, each neutral and as it stands. Kicks are tried until one that takes it off and one that doesn't lie within 6%. That assumes that a stronger kick never does less, which can fail where the atom runs into others or can take them with it. Where that seemed likely, a weaker kick was tried too.", "limits": "This is one site and one direction, and counts only the first flight. What leaves is taken to be neutral, and the electrons stay in their lowest state that was found. Their total spin is free to change, which a real flight may be too quick for, and would then cost more. There are no vibrations, which would spread the threshold, and no spin–orbit coupling, which would lower it for a heavy open-shell atom. It isn't the ion energy at which sputtering begins, since an ion passes on only part of its energy, and that has to be turned outwards.", "check_against_measurements": "Three thresholds in r²SCAN were checked against electron-beam damage. A threshold's largest part is the energy to free an atom, which was checked by 24 elements' cohesive energies, without zero-point or spin–orbit terms. In r²SCAN those are a mean of 0.36 eV (6%) off, and the differences between elements 0.51 eV (25%), of which 94% have the right sign. The three thresholds meet the marks that were set beforehand, but those differences miss theirs, of 20%, so a comparison between elemental solids is rough. Its bonds to other elements weren't checked.", "slab": "Mo₅₆N₆, over 79 Å². The slab was cut from the bulk crystal, with 7 atomic layers. The lowest 2 are held at the bulk's places. The modified layer is the lowest, in r²SCAN+rVV10 in our DFT code, of those that learned potentials proposed after 7,463 trial structures. A plasma leaves a layer that is less ordered, and often thicker. Its lattice is r²SCAN+rVV10's, from our DFT code. Its free atoms were relaxed in r²SCAN in VASP, to a largest force of 0.03 eV/Å.", "threshold_in_r²SCAN": {"eV": 7.37, "between_eV": [7.169, 7.563], "found": "as the middle of those two kicks, to within 2.7%", "the_N_leaves_just_above_it_as": "N", "ratio_to_the_frozen_removal_energy": 1.04}, "the_kicked_atoms": {"about": "In r²SCAN, before the kick. Bonds are judged by distance, up to 1.25 times the covalent radii's sum, but none is counted between a compound's cations, and only one for an H on a non-metal. Bader's charges scatter by about 0.1 e between like atoms.", "kicked_mass_Da": 14.0, "depth_of_the_N_under_the_highest_atom_Å": 0.03, "bonds_to_the_rest_Å": {"N–Mo": [2.06, 2.08, 2.11, 2.21]}, "Bader_charges_e": {"the_kicked_N": -1.29, "mean_of_the_atoms_that_hold_it": {"Mo": 0.64}}}, "frozen_removal_energy": {"about": "The energy to take the kicked atoms far away with every atom frozen, theirs and the slab's, as single points on the r²SCAN structure. The slab and the free atoms are each neutral, and each the lowest that a few starting spins led to. The other methods start from r²SCAN's electronic states, and only rVV10 has long-range dispersion. Nothing relaxes, so it's more than a desorption energy.", "eV": {"r²SCAN": 7.09, "r²SCAN+rVV10": 7.21, "PBEsol": 7.91, "RPBE": 6.8}, "the_methods": "agree that it costs energy", "spread_eV": 1.11, "spread_%_of_r²SCAN's": 15.6, "moments_in_r²SCAN_μB": {"free N": 3, "the slab that is left": 0.05}}, "trials_in_r²SCAN": [{"kick_eV": 7.169, "outcome": "the N turned back", "after_fs": 119, "steps_calculated": 56, "highest_rise_Å": 2.78, "gained_by_changes_of_spin_state_eV": 0.04, "drift_of_the_total_energy_%_of_the_kick": 0.5}, {"kick_eV": 7.563, "outcome": "N leaves", "after_fs": 81, "steps_calculated": 45, "highest_rise_Å": 3.38, "kinetic_energy_along_the_normal_eV": 0.3, "binding_that_remains_eV": 0.11, "spare_eV": 0.16, "gained_by_changes_of_spin_state_eV": 0.01, "drift_of_the_total_energy_%_of_the_kick": 0.4}, {"kick_eV": 10.22, "outcome": "N leaves", "after_fs": 39, "steps_calculated": 39, "highest_rise_Å": 3.2, "kinetic_energy_along_the_normal_eV": 3.14, "binding_that_remains_eV": 0.13, "spare_eV": 2.97, "gained_by_changes_of_spin_state_eV": 0.01, "drift_of_the_total_energy_%_of_the_kick": 0.4}], "the_slowest_flight_that_left": {"about": "In r²SCAN, after the kick of 7.563 eV. The rise, the kinetic energy and the pull are along the normal, for the centre of mass of the kicked atoms with any ligands that hung on them, less any that have broken away. Their moment is that within the PAW spheres, which hold only part of it.", "columns": ["fs", "rise_Å", "kinetic_energy_eV", "the_cell's_potential_energy_eV", "pull_back_eV_per_Å", "moment_μB"], "rows": [[5.42, 0.54, 6.37, 1.2, 3.68, 0.0], [11.67, 1.07, 4.1, 3.42, 4.61, 0.0], [18.35, 1.5, 2.3, 5.11, 3.36, 0.92], [29.52, 2.02, 1.07, 6.23, 1.44, 1.49], [44.87, 2.52, 0.59, 6.68, 0.63, 1.71], [64.52, 3.01, 0.38, 6.84, 0.26, 1.82]], "hardest_pull_eV_per_Å": 4.61, "at_a_rise_of_Å": 1.24, "as_N_comes_clear": {"angle_from_the_normal_deg": 31, "kinetic_energy_of_its_sideways_motion_eV": 0.1, "kinetic_energy_of_the_slab_eV": 0.32, "largest_move_of_an_atom_of_the_slab_Å": 0.22}}, "least_energy_of_a_particle_that_could_give_the_kick": {"about": "By the kinematics of one elastic head-on collision, from the r²SCAN threshold. They hold only for one direct hit from behind the atom, as by an electron that has crossed a thin foil, and aren't thresholds for a plasma's ions.", "an_ion_eV": {"He": 10.7, "Ne": 7.61, "Ar": 9.58, "Kr": 15.0, "Xe": 21.1}, "an_electron_keV": 45.0}, "tests_of_the_method": {"The frozen removal energy in r²SCAN on a shifted 4×4 mesh": {"eV": 7.16, "difference_eV": 0.07, "difference_%": 1.0}}, "structure": {"about": "In Å, with atoms counted from 0.", "cell": [[8.893, 0.0, 0.0], [0.0, 8.893, 0.0], [0.0, 0.0, 23.9]], "symbols": ["Mo", "Mo", "Mo", "Mo", "Mo", "Mo", "Mo", "Mo", "Mo", "Mo", "Mo", "Mo", "Mo", "Mo", "Mo", "Mo", "Mo", "Mo", "Mo", "Mo", "Mo", "Mo", "Mo", "Mo", "Mo", "Mo", "Mo", "Mo", "Mo", "Mo", "Mo", "Mo", "Mo", "Mo", "Mo", "Mo", "Mo", "Mo", "Mo", "Mo", "Mo", "Mo", "Mo", "Mo", "Mo", "Mo", "Mo", "Mo", "Mo", "Mo", "Mo", "Mo", "Mo", "Mo", "Mo", "Mo", "N", "N", "N", "N", "N", "N"], "positions": [[0.0, 2.223, 2.0], [2.223, 4.446, 2.0], [0.0, 6.67, 2.0], [2.223, 0.0, 2.0], [4.446, 2.223, 2.0], [6.67, 4.446, 2.0], [4.446, 6.67, 2.0], [6.67, 0.0, 2.0], [0.0, 0.0, 3.572], [2.223, 2.223, 3.572], [0.0, 4.446, 3.572], [2.223, 6.67, 3.572], [4.446, 0.0, 3.572], [6.67, 2.223, 3.572], [4.446, 4.446, 3.572], [6.67, 6.67, 3.572], [-0.006, 6.664, 5.131], [2.223, -0.01, 5.142], [0.006, 2.222, 5.131], [2.228, 4.449, 5.137], [4.447, 6.669, 5.132], [6.667, 0.003, 5.132], [4.44, 2.218, 5.139], [6.662, 4.438, 5.133], [0.006, 4.451, 6.694], [2.227, 6.678, 6.698], [0.0, 0.008, 6.707], [2.226, 2.225, 6.697], [4.445, 4.451, 6.707], [6.665, 6.679, 6.683], [4.439, -0.001, 6.718], [6.663, 2.224, 6.686], [-0.017, 2.202, 8.266], [2.246, 4.413, 8.281], [0.011, 6.678, 8.256], [2.258, 0.019, 8.299], [4.478, 2.22, 8.278], [6.66, 4.462, 8.259], [4.422, 6.669, 8.273], [6.635, -0.023, 8.276], [-0.038, 0.041, 9.817], [2.218, 2.227, 9.785], [0.0, 4.455, 9.777], [2.205, 6.667, 9.793], [4.425, -0.004, 9.918], [6.68, 2.237, 9.777], [4.479, 4.451, 9.878], [6.697, 6.686, 9.752], [-0.188, 6.553, 11.468], [1.943, -0.392, 11.521], [0.333, 2.393, 11.565], [2.202, 4.572, 11.481], [4.607, 6.666, 11.424], [6.729, 0.128, 11.469], [4.399, 2.312, 11.433], [6.651, 4.258, 11.439], [6.65, 6.796, 11.861], [6.481, 2.226, 11.882], [2.535, -2.293, 11.919], [0.032, 0.367, 11.897], [0.023, 4.514, 11.88], [2.373, 2.411, 11.884]], "held_atoms": [0, 1, 2, 3, 4, 5, 6, 7, 8, 9, 10, 11, 12, 13, 14, 15], "kicked_atoms": [61], "direction_of_the_kick": [0, 0, 1], "moves_of_over_0.2_Å_by_the_end_of_the_trial_at_7.563_eV": {"Mo 41": [-0.04, 0.02, 0.22], "N 61": [0.11, 0.73, 3.38]}}, "run_times": ["r²SCAN relaxation in VASP (62 atoms): 1,108 s on 32 vCPUs (AMD EPYC).", "single point in VASP (r²SCAN), 6 runs (61 to 62 atoms): 149 to 1,488 s each on 32 vCPUs (AMD EPYC, Intel Xeon).", "single points of a free atom or molecule in VASP, in several spin states (r²SCAN) (1 atoms): 18 s on 16 vCPUs (AMD EPYC).", "a leg of a r²SCAN trajectory in VASP, 6 runs (62 atoms): 1,992 to 5,206 s each on 32 vCPUs (AMD EPYC, Intel Xeon).", "single points in VASP (r²SCAN, r²SCAN+rVV10, PBEsol, RPBE), 2 runs (61 to 62 atoms): 263 to 355 s each on 32 vCPUs (AMD EPYC).", "single points of a free atom or molecule in VASP, in several spin states (r²SCAN, r²SCAN+rVV10, PBEsol, RPBE) (1 atoms): 28 s on 16 vCPUs (AMD EPYC).", "r²SCAN single point in VASP, with Bader's charges by critic2 (62 atoms): 196 s on 32 vCPUs (AMD EPYC)."]}